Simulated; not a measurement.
{"material": "amorphous SiO₂/largely crystalline HfO₂ with an oxide layer of Nb", "family": "dipole layers between amorphous silica and largely crystalline hafnia", "design": {"dopant": "Nb", "codopant": null, "share": 50}, "added_cations_1e14_per_cm2": {"Nb": 7.26}, "method": "Learned potentials made this structure. NEP89 quenched the two films, and PET-MAD relaxed them, and then, with every mass set to 25 u, melted the middle of the stack at 5000 K, held it at 3200 K for 4.5 ps, cooled it to 1400 K in 9 ps and then to 100 K, and relaxed it. r²SCAN at 500 eV (PAW, Γ point, dipole correction) then relaxed it for up to 12 steps, towards 0.12 eV/Å. Atoms tagged 0 stayed where the potentials put them, and those tagged 2 moved as one body. The undoped stacks' and crystalline oxides' values were calculated beforehand in the DFT code, with the same PAW files. A threshold shift is the vacuum step of a blank, which is the same stack with a layer of HfO₂, less this stack's.", "check_against_measurements": "This method missed its check: for six elements, differences between mean shifts were 0.32 V off, where 0.25 was allowed and predicting no change gives 0.44. That supports a large change's direction, and not its size. The other quantities are unchecked. No measured shift was compared for Nb.", "limits": "There is no silicon channel, gate metal or fixed charge, and the layer was put at the interface by hand. The potentials have no explicit long-range electrostatics. PET-MAD's energies favour large dipoles more than r²SCAN's do, so it probably exaggerates differences between layers. The slab's free faces can set its gap. The melt's height is fixed by an assumed volume for each oxide, which the added thickness mostly repeats.", "note": "This is one small glass. Its step scatters from glass to glass by 0.6 to 1.2 V, depending on the layer, so only the mean of many is a prediction. A state's shares are as the DFT code divides it among the atoms, and another division would give other shares.", "zero_of_the_shifts": "The blank only adds HfO₂ to HfO₂, which should shift nothing, yet its vacuum step lies 0.26 ± 0.05 V from that of the stack with no layer, for an unknown cause. So the zero of these shifts is unsure by about that much, and those from the blank were mostly more negative than the measured ones. This layer's mean shift is negative from the blank and positive from the stack with no layer, so the calculation doesn't show which way it moves a threshold.", "threshold_shift_of_all_cells_V": {"mean": -0.194, "standard_error": 0.054, "cells": 128, "mean_from_the_stack_with_no_layer": 0.071}, "r2SCAN": {"vacuum_step_hafnia_less_silica_eV": -1.416, "slab_gap_eV": 3.063, "highest_filled_state_shares": {"O": 0.96, "Si": 0.0, "Hf": 0.04, "Nb": 0.0}, "lowest_empty_state_shares": {"O": 0.34, "Si": 0.0, "Hf": 0.02, "Nb": 0.64}, "threshold_shift_V": -0.425, "largest_force_left_eV_per_angstrom": 0.062, "dopants": {"Nb": {"effective_coordination_number": 4.97, "oxygen_bond_angstrom": 1.93, "share_of_its_oxygens_on_Si": 0.28, "share_of_its_oxygens_on_Hf": 0.62}}, "Si_O_Si_bridges": 42, "oxygens_on_one_Si": 12, "O_O_bonds": 0}, "structure_from_the_learned_potentials": {"cell_angstrom": [10.5, 10.5, 30.0], "elements": "O Si O Si O O Si Si O Si O Si O O O O Si O O O O Si Si O O O Si O O O O O Si O O O O Si O O O O Si O O Si Si Si O O O Si O O Si O O O O O O Si Si O O O O O Si Si Si Si O Hf O O Hf O O O Hf Hf O O O Hf O Hf O Hf O O Hf O O O O Hf O O O O O Hf Hf O O Hf Hf O O Hf Hf O Hf O O Hf O O O O O O O O Hf O Hf O Hf O O O O O O Hf O O O Hf Hf Hf Nb O Nb Nb O O O O O Nb O O O O O Nb O O O O Nb Nb O O O O Nb O", "tags": "0011100001111100010101111001100101010111011010111111001101100000000000111122222221121211112122221211111121212222222221211112222111221212111121111111111111111111111111111111", "positions_angstrom": [[10.264, 2.8, 5.5], [2.263, 7.018, 7.044], [7.407, 5.741, 12.542], [7.685, 0.362, 12.321], [3.886, 7.149, 10.812], [3.798, 2.827, 8.289], [10.419, 5.594, 7.54], [8.931, 3.667, 6.008], [3.517, 6.931, 6.041], [4.785, 8.315, 11.473], [5.078, 1.882, 10.139], [4.031, 3.122, 9.824], [6.069, 5.318, 16.146], [2.721, 10.052, 14.492], [2.628, 7.058, 8.625], [5.298, 7.05, 7.865], [6.586, 6.3, 8.457], [10.391, 1.376, 16.117], [7.691, 7.498, 8.522], [8.83, 7.049, 10.749], [1.378, 5.684, 6.861], [8.017, 6.343, 13.923], [6.433, 0.902, 15.156], [8.991, 2.521, 9.924], [0.206, 0.782, 10.702], [4.754, 1.205, 6.348], [3.985, 2.627, 6.685], [6.963, 0.317, 10.851], [0.075, 3.897, 14.721], [5.816, 10.239, 8.318], [1.142, 0.468, 6.13], [6.36, 7.901, 11.373], [9.658, 3.0, 8.57], [4.274, 4.381, 17.562], [2.437, 2.69, 6.136], [2.217, 6.152, 18.459], [10.167, 6.987, 8.316], [7.297, 6.603, 11.178], [2.81, 2.95, 10.887], [6.62, 0.602, 13.553], [7.506, 3.908, 5.222], [0.651, 8.788, 11.064], [5.615, 0.314, 9.936], [3.308, 9.922, 7.44], [0.319, 3.267, 11.625], [5.055, 7.336, 6.278], [0.223, 9.877, 9.913], [9.071, 7.716, 9.266], [6.647, 5.72, 9.977], [8.749, 1.629, 12.341], [9.286, 9.303, 9.411], [1.754, 4.028, 11.511], [1.452, 8.335, 6.536], [1.031, 9.946, 8.536], [3.132, 6.092, 9.885], [1.358, 7.816, 13.552], [5.306, 8.948, 6.054], [4.155, 4.788, 9.722], [4.616, 9.729, 10.66], [5.923, 6.235, 5.412], [10.247, 4.506, 8.722], [1.723, 9.815, 7.115], [6.281, 4.722, 5.984], [6.855, 5.044, 7.473], [4.933, 3.802, 6.056], [8.547, 2.899, 7.391], [9.44, 5.187, 6.318], [0.447, 2.175, 7.985], [0.943, 2.064, 6.415], [4.836, 10.209, 7.012], [1.677, 3.846, 14.456], [9.831, 2.044, 11.224], [3.558, 7.678, 20.076], [3.052, 8.2, 14.472], [0.658, 6.426, 24.714], [0.652, 8.868, 24.776], [9.407, 2.48, 24.353], [2.403, 6.475, 22.756], [4.153, 6.425, 24.713], [2.404, 1.228, 22.772], [2.403, 7.721, 24.345], [2.371, 5.984, 20.559], [8.243, 3.719, 17.428], [9.404, 9.2, 22.963], [2.026, 0.232, 16.801], [5.906, 2.48, 24.353], [8.364, 5.189, 15.005], [6.136, 3.588, 17.154], [2.486, 3.873, 19.742], [8.331, 9.714, 17.525], [5.901, 6.479, 22.755], [0.472, 3.594, 17.492], [0.656, 5.062, 23.238], [2.404, 3.946, 22.956], [7.655, 8.868, 24.778], [0.655, 3.624, 24.772], [7.736, 10.27, 21.184], [9.404, 7.724, 24.346], [4.198, 5.277, 21.132], [5.174, 1.961, 18.074], [7.724, 5.475, 21.039], [7.538, 0.026, 15.941], [6.897, 10.323, 18.691], [8.287, 4.133, 19.528], [4.154, 10.314, 23.254], [5.095, 6.831, 18.25], [9.407, 6.476, 22.759], [9.298, 0.924, 20.592], [7.656, 10.316, 23.256], [5.906, 3.95, 22.958], [7.656, 1.182, 24.731], [2.405, 2.478, 24.354], [0.654, 10.314, 23.254], [9.408, 3.946, 22.954], [7.658, 5.062, 23.235], [0.658, 1.181, 24.73], [4.153, 8.866, 24.774], [9.744, 6.784, 20.636], [4.156, 1.18, 24.729], [6.564, 7.927, 20.296], [4.112, 10.164, 21.123], [2.188, 7.664, 16.415], [0.702, 10.495, 21.174], [5.906, 9.204, 22.966], [7.658, 3.625, 24.768], [5.905, 1.232, 22.772], [5.904, 7.722, 24.345], [6.485, 2.467, 15.54], [6.001, 9.746, 20.31], [0.588, 5.248, 21.2], [4.154, 5.062, 23.237], [2.404, 9.201, 22.963], [2.02, 2.247, 14.382], [9.405, 1.227, 22.773], [10.315, 6.159, 16.64], [7.653, 6.428, 24.709], [1.042, 7.7, 20.818], [2.009, 2.237, 20.76], [9.668, 0.424, 18.629], [8.108, 2.435, 20.422], [4.154, 3.623, 24.77], [5.822, 6.13, 20.297], [0.752, 1.573, 17.905], [2.3, 9.364, 20.441], [2.511, 4.312, 17.624], [0.25, 2.379, 20.0], [1.238, 0.645, 14.986], [3.953, 0.784, 17.401], [2.689, 2.397, 17.399], [2.415, 0.88, 19.407], [2.359, 4.639, 15.69], [10.119, 9.042, 16.428], [4.36, 8.324, 13.02], [6.183, 7.115, 16.332], [9.358, 7.158, 13.579], [0.178, 10.247, 13.731], [7.549, 7.841, 17.304], [4.922, 0.487, 15.815], [6.93, 7.354, 14.597], [0.393, 7.827, 17.474], [2.128, 4.466, 13.036], [8.585, 9.522, 12.457], [9.679, 8.115, 18.917], [6.42, 4.612, 19.031], [3.503, 7.826, 17.924], [10.306, 8.612, 12.792], [4.535, 8.053, 16.082], [1.83, 5.396, 10.62], [9.634, 5.516, 19.182], [4.268, 9.624, 18.373], [9.644, 4.497, 16.256], [1.779, 8.796, 18.562]]}, "structure_after_r2SCAN": {"cell_angstrom": [10.5, 10.5, 30.0], "elements": "O Si O Si O O Si Si O Si O Si O O O O Si O O O O Si Si O O O Si O O O O O Si O O O O Si O O O O Si O O Si Si Si O O O Si O O Si O O O O O O Si Si O O O O O Si Si Si Si O Hf O O Hf O O O Hf Hf O O O Hf O Hf O Hf O O Hf O O O O Hf O O O O O Hf Hf O O Hf Hf O O Hf Hf O Hf O O Hf O O O O O O O O Hf O Hf O Hf O O O O O O Hf O O O Hf Hf Hf Nb O Nb Nb O O O O O Nb O O O O O Nb O O O O Nb Nb O O O O Nb O", "tags": "0011100001111100010101111001100101010111011010111111001101100000000000111122222221121211112122221211111121212222222221211112222111221212111121111111111111111111111111111111", "positions_angstrom": [[10.264, 2.8, 5.5], [2.263, 7.018, 7.044], [7.526, 5.743, 12.542], [7.807, 0.384, 12.303], [3.971, 7.158, 10.766], [3.798, 2.827, 8.289], [10.419, 5.594, 7.54], [8.931, 3.667, 6.008], [3.517, 6.931, 6.041], [4.902, 8.294, 11.433], [5.164, 1.894, 10.108], [4.105, 3.13, 9.806], [6.458, 5.424, 16.157], [2.985, 10.11, 14.433], [2.628, 7.058, 8.625], [5.298, 7.05, 7.865], [6.586, 6.3, 8.457], [10.684, 1.461, 16.066], [7.691, 7.498, 8.522], [8.896, 6.99, 10.707], [1.378, 5.684, 6.861], [8.243, 6.367, 13.86], [6.662, 0.989, 15.129], [9.03, 2.542, 9.946], [0.248, 0.794, 10.686], [4.754, 1.205, 6.348], [3.985, 2.627, 6.685], [7.057, 0.325, 10.844], [0.377, 3.962, 14.698], [5.816, 10.239, 8.318], [1.142, 0.468, 6.13], [6.47, 7.885, 11.311], [9.658, 3.0, 8.57], [4.609, 4.507, 17.483], [2.437, 2.69, 6.136], [2.587, 6.249, 18.424], [10.167, 6.987, 8.316], [7.378, 6.56, 11.154], [2.899, 2.953, 10.878], [6.754, 0.631, 13.536], [7.506, 3.908, 5.222], [0.74, 8.803, 11.043], [5.693, 0.324, 9.936], [3.308, 9.922, 7.44], [0.423, 3.276, 11.626], [5.055, 7.336, 6.278], [0.239, 9.881, 9.912], [9.079, 7.713, 9.257], [6.685, 5.688, 9.968], [8.84, 1.671, 12.346], [9.3, 9.296, 9.442], [1.849, 4.045, 11.479], [1.452, 8.335, 6.536], [1.031, 9.946, 8.536], [3.19, 6.1, 9.858], [1.558, 7.923, 13.568], [5.306, 8.948, 6.054], [4.217, 4.798, 9.69], [4.716, 9.736, 10.684], [5.923, 6.235, 5.412], [10.247, 4.506, 8.722], [1.723, 9.815, 7.115], [6.281, 4.722, 5.984], [6.855, 5.044, 7.473], [4.933, 3.802, 6.056], [8.547, 2.899, 7.391], [9.44, 5.187, 6.318], [0.447, 2.175, 7.985], [0.943, 2.064, 6.415], [4.836, 10.209, 7.012], [1.974, 3.919, 14.408], [9.911, 2.074, 11.221], [3.929, 7.791, 20.031], [3.274, 8.251, 14.466], [1.079, 6.574, 24.659], [1.074, 9.016, 24.721], [9.828, 2.628, 24.298], [2.825, 6.624, 22.7], [4.574, 6.573, 24.657], [2.826, 1.376, 22.716], [2.825, 7.87, 24.289], [2.768, 6.092, 20.516], [8.583, 3.801, 17.395], [9.825, 9.348, 22.907], [2.332, 0.354, 16.738], [6.328, 2.628, 24.298], [8.661, 5.235, 14.943], [6.47, 3.681, 17.133], [2.882, 3.98, 19.691], [8.649, 9.862, 17.456], [6.322, 6.628, 22.7], [0.816, 3.712, 17.423], [1.078, 5.211, 23.182], [2.826, 4.094, 22.901], [8.076, 9.016, 24.722], [1.076, 3.773, 24.717], [8.163, 10.406, 21.129], [9.826, 7.872, 24.291], [4.607, 5.408, 21.079], [5.488, 2.069, 18.048], [8.152, 5.625, 20.976], [7.813, 0.136, 15.881], [7.224, 10.447, 18.642], [8.678, 4.266, 19.471], [4.576, 10.463, 23.198], [5.456, 6.941, 18.224], [9.828, 6.624, 22.704], [9.719, 1.063, 20.546], [8.077, 10.464, 23.201], [6.327, 4.099, 22.903], [8.077, 1.331, 24.675], [2.826, 2.626, 24.299], [1.076, 10.463, 23.199], [9.83, 4.094, 22.899], [8.079, 5.21, 23.18], [1.079, 1.329, 24.675], [4.574, 9.014, 24.719], [10.132, 6.893, 20.58], [4.577, 1.328, 24.674], [6.949, 8.061, 20.251], [4.514, 10.296, 21.073], [2.486, 7.74, 16.4], [1.132, 10.654, 21.118], [6.327, 9.352, 22.911], [8.079, 3.773, 24.713], [6.326, 1.38, 22.716], [6.325, 7.87, 24.289], [6.742, 2.556, 15.51], [6.413, 9.885, 20.304], [0.986, 5.36, 21.142], [4.576, 5.21, 23.182], [2.825, 9.349, 22.908], [2.34, 2.33, 14.34], [9.827, 1.375, 22.718], [10.633, 6.272, 16.562], [8.074, 6.576, 24.653], [1.428, 7.819, 20.773], [2.439, 2.332, 20.682], [10.004, 0.537, 18.583], [8.542, 2.584, 20.396], [4.575, 3.771, 24.715], [6.222, 6.259, 20.245], [1.074, 1.68, 17.829], [2.697, 9.467, 20.38], [2.845, 4.428, 17.552], [0.677, 2.48, 19.912], [1.528, 0.731, 14.919], [4.246, 0.894, 17.408], [3.017, 2.522, 17.362], [2.833, 0.977, 19.32], [2.704, 4.727, 15.603], [10.452, 9.146, 16.403], [4.54, 8.26, 12.994], [6.514, 7.226, 16.309], [9.579, 7.162, 13.457], [0.416, 10.346, 13.696], [7.9, 7.981, 17.246], [5.177, 0.569, 15.803], [7.218, 7.427, 14.559], [0.699, 7.919, 17.456], [2.31, 4.536, 12.962], [8.754, 9.572, 12.459], [10.019, 8.243, 18.914], [6.79, 4.711, 19.009], [3.841, 7.921, 17.879], [10.496, 8.687, 12.8], [4.833, 8.116, 16.043], [1.886, 5.398, 10.572], [10.032, 5.641, 19.098], [4.574, 9.7, 18.319], [9.953, 4.606, 16.203], [2.117, 8.887, 18.518]]}, "run_times": ["melt and quench of 2 cells with the learned potential PET-MAD, 64 runs (172 atoms): 2,460 to 5,323 s each on 4 vCPUs (AMD EPYC, Intel Xeon).", "r²SCAN relaxation, 128 runs (172 atoms): 103 to 619 s each on 16 vCPUs (AMD EPYC, Intel Xeon).", "HSE06 single point, 4 runs (172 atoms): 422 to 573 s each on 16 vCPUs (AMD EPYC)."]}